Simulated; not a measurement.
{"formula": "AgVO2(IO3)2", "space_group": "Pccn", "property": "a calculation that gave no result", "of": "relaxed structure and ground state", "method": {"name": "vdW-DF-cx", "program": "VASP 6.6.1", "in_general": "The crystal is relaxed with density functional theory in VASP, a plane-wave PAW code, using vdW-DF-cx, a nonlocal van der Waals functional, with spin. DFT starts from a learned potential's guess (PET-MAD or PET-OMat) where that lies near the starting structure, and from the starting structure too where the guess goes far. A few collinear magnetic orders are tried wherever a moment survives, and the relaxation keeps the starting symmetry unless such an order lowers it. All this is at 0 K, for perfectly ordered crystals, without zero-point energy, spin–orbit coupling or a Hubbard U. VASP gives the energies, forces and stresses, and our own optimiser moves the atoms and the cell, with the stress corrected for the finite cutoff."}, "notes": ["Its times may leave out other runs that it had begun."], "structure": {"relaxed_in": null, "starting_structure": "a measured one from the Crystallography Open Database", "before_relaxation": {"space_group": "Pccn", "cell": {"a": 10.709, "b": 17.599, "c": 14.286}, "sites": [["Ag", "8e", 0.2408, 0.135, 0.2419], ["Ag", "8e", 0.2472, 0.1305, 0.0127], ["V", "8e", 0.2363, 0.605, 0.2347], ["V", "8e", 0.2375, 0.6113, 0.9906], ["I", "8e", 0.0036, 0.5125, 0.3763], ["I", "8e", 0.014, 0.217, 0.6242], ["I", "8e", 0.0176, 0.7065, 0.6231], ["I", "8e", 0.0403, 0.0181, 0.3755], ["O", "8e", 0.0689, 0.1196, 0.6229], ["O", "8e", 0.0716, 0.1034, 0.1226], ["O", "8e", 0.1015, 0.1341, 0.8796], ["O", "8e", 0.1036, 0.1126, 0.3793], ["O", "8e", 0.107, 0.2466, 0.7253], ["O", "8e", 0.1085, 0.6657, 0.7213], ["O", "8e", 0.1101, 0.2498, 0.0274], ["O", "8e", 0.112, 0.5272, 0.2759], ["O", "8e", 0.1161, 0.5231, 0.4722], ["O", "8e", 0.1189, 0.6729, 0.5283], ["O", "8e", 0.1263, 0.6679, 0.024], ["O", "8e", 0.1288, 0.5194, 0.9771], ["O", "8e", 0.1345, 0.5142, 0.778], ["O", "8e", 0.1404, 0.674, 0.2209], ["O", "8e", 0.242, 0.6294, 0.8755], ["O", "8e", 0.2495, 0.5663, 0.1263]]}}, "notes_on_the_results": {"notes": ["It was stopped before it finished."]}, "run_times": {"this_calculation": ["The learned potential PET-OMat, first guess at the structure, which DFT may not use (192 atoms): 44 s on 4 vCPUs (AMD EPYC).", "VASP, vdW-DF-cx single point, 2 runs (192 atoms, 2 k-points, spin-polarised, light settings): 2.9 to 4.0 h each on 32 vCPUs (AMD EPYC).", "The learned potential PET-OMat, finite-difference Hessian to precondition DFT's relaxation, 2 runs (192 atoms): 70 to 94 s each on 4 vCPUs.", "VASP, vdW-DF-cx relaxation, unfinished, 2 runs (192 atoms, 2 k-points): 10 h each on 32 vCPUs (AMD EPYC).", "Together these used 860 vCPU-hours."]}}